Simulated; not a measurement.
{"formula": "Y2PtSi", "space_group": "Amm2", "property": "optical response and colour of a metal", "method": {"name": "r²SCAN", "program": "dft", "known_error": "In our tests on 21 metals, its reflectance near 633 nm missed the measured one by 4 percentage points in the median, but by 19 to 28 in copper, TiN and AuAl₂, and in an earlier test by 38 in VN."}, "notes": ["The spectrum is that of independent particles, without local fields or spin–orbit coupling. The free electrons' damping isn't calculated, but taken as 0.1 eV. The transitions between bands are smeared by 0.1 eV, and their lifetimes, which would smooth peaks and dips, are left out.", "A reflectance is a flat surface's at normal incidence, and the colour is that of its mirror reflection in daylight. They and ε are means over polarisations. The film is free-standing and has that mean ε, and the sunlight is AM1.5G. The sphere is far smaller than the wavelength, and a value for a range is a mean over photon energy.", "The lowest plasmon is taken as the first energy at which ε₁ rises through zero with an ε₂ under 2, or under 5 if that zero is sharp. The strongest peak of energy loss can lie far higher. Over 8 eV ε₁ often grazes zero, so the plasmon can be many eV wide, and another zero could have counted. Its energy hasn't been tested against measurement."], "structure": {"cell": {"a": 4.169, "b": 3.984, "c": 10.755}, "sites": [["Y", "2a", 0, 0, 0], ["Y", "2b", 0.5, 0, 0.2805], ["Pt", "2a", 0, 0, 0.7174], ["Si", "2b", 0.5, 0, 0.566]], "relaxed_in": "r²SCAN", "starting_structure": "a calculated one from the Alexandria database"}, "values": {"unscreened_plasma_energy_of_free_electrons_eV": 2.85, "least_unscreened_plasma_energy_over_polarisations_eV": 1.56, "polarisation_of_plasmon_and_onset": "along b", "lowest_plasmon_eV": 14.54, "interband_onset_eV": null, "reflectance_percent": {"450 nm": 47, "550 nm": 50, "633 nm": 54, "650 nm": 53}, "permittivity_at_633_nm": {"ε1": -0.06, "ε2": 21}, "interband_ε2": {"0.5 eV": 35, "0.75 eV": 37, "1 eV": 31, "1.25 eV": 24, "1.5 eV": 22, "2 eV": 19, "3 eV": 8.0, "5 eV": 9.4}, "plasmonic_quality_−ε1/ε2_at_633_nm": 0.0, "colour_CIELAB": {"L*": 77, "a*": -1, "b*": 4, "C*": 4}, "sunlight_absorbed_by_an_opaque_piece_percent": 47, "daylight_through_a_10_nm_film_percent": 27, "width_of_hyperbolic_range_eV": 0.03, "absorption_of_a_small_sphere_in_water_um2_per_um3": {"400 to 700 nm": 20, "700 to 1350 nm": 5.6}, "mean_interband_ε2_from_800_to_2500_nm": 30}, "ground_state": {"method": "r²SCAN", "program": "dft", "energy_above_hull_meV_per_atom": 5, "magnetic_order": "none"}, "notes_on_the_results": {"notes": ["The free electrons' plasma energy is 2.85 eV (2.8 along a, 3.7 along b and 1.6 along c). The plasmon is given for light polarised along b, where the crystal conducts best. That polarisation's ε₁ first rises through zero at 0.95 eV, but with an ε₂ of 23 that is too damped to count as a plasmon. The lowest zero that is sharp, or has little loss, is the plasmon at 14.54 eV.", "Up to 8 eV, the mean ε₂ of the transitions between bands has local peaks of 37 at 0.7 eV and 9.5 at 5.0 eV. For light polarised along b, the ε₂ of the transitions between bands is already over 1 at 0.3 eV, the lowest energy that is looked at, so no onset is given. A clear window, in which it stays under 1 just above the plasmon, is looked for only where the plasmon lies under 5 eV.", "At 633 nm, by axis, ε is −5.1 + 26i along a, 1.0 + 15i along b and 3.9 + 21i along c. Depending on the polarisation, it reflects 62% along a, 48% along b and 52% along c, a contrast of 14 points.", "The absorption of a small sphere of it in water has no strong, clear peak between 0.5 and 5 eV, but rises to 46 μm² per μm³ by 5 eV. The sphere's plasmon needs ε₁ near −3.5 and a small ε₂.", "From 1.08 eV to 1.75 eV, ε₁ is negative for one polarisation and positive for another, and that is the widest of several such stretches. But to count as hyperbolic it has to be larger in size than ε₂ in both, and no such range is 0.05 eV wide. Within that stretch it comes nearest at 1.60 eV, where ε is 3.3 + 30i along a, −2.7 + 17i along b and 9.7 + 24i along c."]}, "run_times": {"this_property": ["r²SCAN single point with independent-particle optics (4 atoms, 672 k-points, 41 empty bands, k·p interpolation between the k-points): 14 min on 4 vCPUs (AMD EPYC)."]}}